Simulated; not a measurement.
{"formula": "Mn2NiAl", "space_group": "F-43m", "property": "Bader charges", "method": {"name": "r²SCAN, with Bader's analysis of the density", "program": "our DFT code", "known_error": "In our tests on over 100 crystals, our DFT code's and VASP's mean charges of an element differed by 0.01 e in the median, and by about 0.3 e at most, in perchlorates, where our DFT code's match a calculation with all the electrons."}, "notes": ["Sites are numbered by element in the order of the structure's list, and are given only where an element's atoms differ by 0.05 e or more.", "A Bader charge is not an oxidation state: in a salt it's usually smaller, and in an alloy it also counts how the atoms share the space.", "Our own script averages the atoms' charges, and gives any maximum of the density on a bond between two like atoms of a non-metal or metalloid to those atoms.", "Electrons between the atoms, as in an electride, count as an atom's unless the density has a maximum there.", "The remaining notes are on the crystal's structure and ground state.", "r²SCAN can give a metal moments that are too large, or that the real one lacks, and can choose the wrong order.", "r²SCAN's large moments on Mn made several metals' volumes over 5% too large in our tests."], "caution": "The crystal's structure or ground state is in some doubt; see the notes after the results.", "values": {"mean_charges_e": {"Mn": 0.05, "Ni": -1.28, "Al": 1.17}, "charges_of_unlike_sites_e": {"Mn1": -0.24, "Mn2": 0.35}, "mean_basin_volumes_Å3": {"Mn": 13.1, "Ni": 16.3, "Al": 8.9}}, "structure": {"cell": {"a": 5.904}, "sites": [["Mn", "4a", 0, 0, 0], ["Mn", "4c", 0.25, 0.25, 0.25], ["Ni", "4b", 0.5, 0.5, 0.5], ["Al", "4d", 0.75, 0.75, 0.75]], "relaxed_in": "r²SCAN", "starting_structure": "a calculated one from the Open Quantum Materials Database"}, "ground_state": {"method": "r²SCAN", "program": "our DFT code", "energy_above_hull_meV_per_atom": 32, "magnetic_order": "ferrimagnetic"}, "notes_on_the_results": {"notes": ["The remaining notes are on the crystal's structure and ground state.", "Another structure of this formula, one from our own calculations in space group P4/nmm, lies 32 meV per atom below the crystal."]}, "run_times": {"this_property": ["Our DFT code, r²SCAN single point with Bader charges (4 atoms, 16×16×16 k-mesh, spin-polarised): 60 s on 4 vCPUs (Intel Xeon)."]}}